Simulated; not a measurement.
{"formula": "C22H15Cl2O6P", "space_group": "P1", "property": "relaxed structure and formation energy", "method": {"name": "r²SCAN+rVV10", "program": "dft", "known_error": "On molecular and organic crystals with hydrogen in our tests, none with a Hubbard U, it put 14 formation energies 0.1 eV per atom below their measured enthalpies, and made volumes 5% too small, on average. Its competing phases and elements may have used any of our builds. Put on one zero, their energies agreed within 0.13 meV per atom in nine of ten, but about one magnetic run in fifty ended in another state."}, "notes": ["The hull is built from a list of measured and predicted phases of these elements, in the same method. Most of those were relaxed by a learned potential and then loosely by DFT, which in a few left the potential's cell as it was.", "The formation energy leaves out zero-point energy, which matters with so much hydrogen.", "The cohesive energy is relative to free atoms, and not to free molecules.", "An organic compound can lie far above the hull and still keep, since its bonds change only over high barriers.", "The groups are judged by their atoms' distances, and leave out bonds to metals.", "A label such as C1 counts that element's sites, in the structure's order.", "The formation energy is relative to graphite, H₂ molecules, black P (measured enthalpies usually start from red P or else from white P, which lies higher), O₂ molecules and Cl₂ molecules.", "Our list of phases has no other structure of this formula, so none was compared.", "In a crystal of molecules, the gap in r²SCAN+rVV10 was typically 35 to 45% narrower than by G₀W₀ in our tests."], "values": {"formation_energy_eV_per_atom": -0.285, "energy_above_hull_meV_per_atom": 253, "cohesive_energy_eV_per_atom": 5.24, "band_gap_eV": 3.73, "gap_is_direct": false, "least_direct_gap_eV": 3.75, "density_g_per_cm3": 1.56, "volume_Å3_per_atom": 11.07, "magnetic_order": "none", "covalent_groups_of_non_metals_per_formula_unit": {"C21H13O6P": 1, "CH2Cl2": 1}, "dimensions_of_bonding": 0, "is_polar": true, "nearest_neighbours_Å": {"H–O": 1.01, "C–H": 1.08, "C–O": 1.21, "C–C": 1.38, "P–O": 1.75, "C–Cl": 1.77}, "neighbours": {"C1, C5 and C14": "2 O at 1.21 to 1.35 Å and 1 C at 1.47 to 1.48 Å", "C2": "2 H at 1.08 Å (112° apart) and 2 Cl at 1.77 and 1.78 Å (Cl–C–Cl 112°)", "C3, C18 and C20": "2 C at 1.39 to 1.40 Å (119 to 120° apart) and 1 P at 1.80 to 1.84 Å", "C4, C7, C8, C9, C10, C11, C12, C13, C15, C17, C19 and C22": "1 H at 1.08 to 1.09 Å and 2 C at 1.38 to 1.40 Å (C–C–C 118 to 121°)", "C6, C16 and C21": "3 C at 1.39 to 1.48 Å", "H1, H2, H4, H5, H6, H7, H8, H9, H10, H11, H12, H13, H14 and H15": "1 C at 1.08 to 1.09 Å", "H3": "1 O at 1.01 Å, facing 1 O at 1.57 Å (O–H···O 166°)", "P": "2 O at 1.75 and 1.82 Å and 3 C (1 at 1.80, 1 at 1.81 and 1 at 1.84 Å)", "O1, O3 and O5": "1 C at 1.21 to 1.23 Å", "O2 and O6": "1 C at 1.31 to 1.35 Å and 1 P at 1.75 to 1.82 Å (C–O–P 116°)", "O4": "1 H at 1.01 Å and 1 C at 1.32 Å", "Cl1 and Cl2": "1 C at 1.77 to 1.78 Å"}, "lowest_mixture_of_other_formulas": [{"formula": "C", "share_of_atoms": 0.446}, {"formula": "(H3O)Cl", "space_group": "R3m", "share_of_atoms": 0.217, "formation_energy_eV_per_atom": -0.969, "structure_is_from": "the Materials Project"}, {"formula": "H3PO4", "space_group": "P2_1/c", "share_of_atoms": 0.174, "formation_energy_eV_per_atom": -1.641, "structure_is_from": "the Materials Project"}, {"formula": "CH4", "space_group": "I-43m", "share_of_atoms": 0.163, "formation_energy_eV_per_atom": -0.258, "structure_is_from": "the Materials Project"}], "energy_above_that_mixture_meV_per_atom": 253}, "measured": ["Measured at an unlisted temperature: a = 7.971 Å, b = 8.391 Å, c = 9.517 Å, α = 99.19°, β = 108.75° and γ = 110.62° (Inorganic Chemistry, 2001; COD 4320592). The relaxed volume is 5.1% smaller. In the measured cell, the relaxed fractional coordinates put every atom but H within 0.17 Å of its measured place, and every H within 0.53 Å. A measured place of H is often rough, above all where it was found with X-rays, which hardly see H and put it too near the atom that it is bonded to. One C atom's 2 nearest O in the measured crystal lie at a mean of 1.23 Å, and in the relaxed one the same atoms lie at a mean of 1.27 Å. Either the calculation or the measurement may be at fault, since published coordinates are often much less sure than the cell.", "Measured: volume 11.67 Å³/atom (293 K, diffraction)."], "structure": {"cell": {"a": 7.817, "b": 8.312, "c": 9.404, "alpha": 97.98, "beta": 110.21, "gamma": 111.32}, "sites": [["C", "1a", 0, 0, 0], ["C", "1a", 0.0001, 0.6453, 0.2061], ["C", "1a", 0.0702, 0.2239, 0.7336], ["C", "1a", 0.1172, 0.358, 0.8674], ["C", "1a", 0.1284, 0.1356, 0.4945], ["C", "1a", 0.168, 0.2722, 0.6354], ["C", "1a", 0.2582, 0.5357, 0.9032], ["C", "1a", 0.3094, 0.451, 0.6723], ["C", "1a", 0.3547, 0.5819, 0.8055], ["C", "1a", 0.45, 0.0469, 0.8492], ["C", "1a", 0.533, 0.0388, 0.0035], ["C", "1a", 0.5428, 0.0376, 0.748], ["C", "1a", 0.5673, 0.5421, 0.3384], ["C", "1a", 0.5999, 0.8625, 0.398], ["C", "1a", 0.6339, 0.4199, 0.3954], ["C", "1a", 0.6499, 0.7158, 0.4399], ["C", "1a", 0.7143, 0.0238, 0.061], ["C", "1a", 0.7221, 0.02, 0.8046], ["C", "1a", 0.7801, 0.4721, 0.5509], ["C", "1a", 0.7971, 0.7686, 0.5952], ["C", "1a", 0.8077, 0.015, 0.9604], ["C", "1a", 0.8636, 0.6467, 0.6525], ["H", "1a", 0.0421, 0.3266, 0.9445], ["H", "1a", 0.1292, 0.7441, 0.1972], ["H", "1a", 0.1559, 0.1112, 0.2978], ["H", "1a", 0.2937, 0.6374, 1.0084], ["H", "1a", 0.3092, 0.0586, 0.8069], ["H", "1a", 0.3841, 0.4849, 0.5954], ["H", "1a", 0.4659, 0.7192, 0.8334], ["H", "1a", 0.4535, 0.5045, 0.2182], ["H", "1a", 0.4537, 0.0405, 0.0778], ["H", "1a", 0.4758, 0.0424, 0.6278], ["H", "1a", 0.5715, 0.2828, 0.3196], ["H", "1a", 0.7797, 0.0159, 0.1803], ["H", "1a", 0.8304, 0.3752, 0.5933], ["H", "1a", 0.9779, 0.6855, 0.7723], ["H", "1a", 0.9546, 0.7061, 0.2873], ["P", "1a", 0.8689, 0, 0.6974], ["O", "1a", 0.0427, 0.9728, 0.4733], ["O", "1a", 0.0434, 0.9859, 0.8773], ["O", "1a", 0.1137, 0.0021, 0.1293], ["O", "1a", 0.1955, 0.207, 0.3966], ["O", "1a", 0.4804, 0.8556, 0.2715], ["O", "1a", 0.7084, 0.0152, 0.5221], ["Cl", "1a", 0.0702, 0.4815, 0.2775], ["Cl", "1a", 0.7915, 0.5471, 0.0136]], "relaxed_in": "r²SCAN+rVV10", "before_relaxation": {"source": "a measured one from the Crystallography Open Database", "space_group": "P1", "cell": {"a": 7.971, "b": 8.391, "c": 9.517, "alpha": 99.19, "beta": 108.75, "gamma": 110.62}, "sites": [["C", "1a", 0, 0, 0], ["C", "1a", 0.0015, 0.6415, 0.2135], ["C", "1a", 0.0708, 0.2213, 0.7367], ["C", "1a", 0.1202, 0.3579, 0.8681], ["C", "1a", 0.1269, 0.1252, 0.4966], ["C", "1a", 0.1678, 0.262, 0.6387], ["C", "1a", 0.26, 0.5276, 0.9029], ["C", "1a", 0.3103, 0.4359, 0.676], ["C", "1a", 0.3566, 0.5682, 0.8079], ["C", "1a", 0.4693, 0.0496, 0.8732], ["C", "1a", 0.5472, 0.0363, 0.0171], ["C", "1a", 0.5601, 0.0479, 0.7692], ["C", "1a", 0.5694, 0.5522, 0.3551], ["C", "1a", 0.6075, 0.8736, 0.4181], ["C", "1a", 0.6315, 0.4303, 0.4052], ["C", "1a", 0.6548, 0.726, 0.4534], ["C", "1a", 0.7207, 0.0181, 0.0679], ["C", "1a", 0.7323, 0.0266, 0.8181], ["C", "1a", 0.78, 0.4821, 0.5515], ["C", "1a", 0.8013, 0.7776, 0.6021], ["C", "1a", 0.8137, 0.016, 0.9675], ["C", "1a", 0.864, 0.654, 0.6519], ["H", "1a", 0.0565, 0.3332, 0.9339], ["H", "1a", 0.1133, 0.7312, 0.2071], ["H", "1a", 0.2198, 0.1186, 0.3539], ["H", "1a", 0.2897, 0.6161, 0.9914], ["H", "1a", 0.3516, 0.0603, 0.8421], ["H", "1a", 0.375, 0.463, 0.6112], ["H", "1a", 0.4522, 0.6834, 0.8321], ["H", "1a", 0.471, 0.5187, 0.2562], ["H", "1a", 0.4832, 0.0394, 0.0831], ["H", "1a", 0.5069, 0.0606, 0.6715], ["H", "1a", 0.5738, 0.3128, 0.3409], ["H", "1a", 0.7736, 0.0076, 0.1665], ["H", "1a", 0.8242, 0.3995, 0.5829], ["H", "1a", 0.9609, 0.6861, 0.7512], ["H", "1a", 0.9651, 0.7006, 0.2871], ["P", "1a", 0.8733, 0.0062, 0.7068], ["O", "1a", 0.0361, 0.971, 0.4696], ["O", "1a", 0.0429, 0.9893, 0.8771], ["O", "1a", 0.1097, 0, 0.1239], ["O", "1a", 0.201, 0.1932, 0.4059], ["O", "1a", 0.4896, 0.8673, 0.2973], ["O", "1a", 0.7167, 0.0237, 0.5404], ["Cl", "1a", 0.066, 0.4805, 0.279], ["Cl", "1a", 0.8046, 0.543, 0.03]]}}, "notes_on_the_results": {"notes": ["DFT reaches this structure both by itself and after a learned potential has taken the relaxation's first steps. No distortion of lower symmetry was looked for, except any that an order of spins or orbitals brings, so the crystal may be unstable against one.", "Its volume ends 5% smaller than in the measured structure from which it began. The calculation leaves out thermal and zero-point expansion.", "The strongest bonds, judged by their lengths, form separate C₂₁H₁₃PO₆ and CH₂Cl₂ groups, and the shortest contact between those is H–O at 1.57 Å. That joins two of one kind of part, and not parts of different kinds. Between atoms other than H it is O–O at 2.56 Å.", "No moments survive from a start with parallel spins.", "The band gap is indirect, from the zone-boundary point k = (0, 0.5, −0.5) to a point near k = (0.32, 0.31, −0.33). The least direct gap lies at the zone-boundary point k = (0, 0.5, −0.5). Here k is in the reciprocal axes of the conventional cell."]}, "run_times": {"relaxation_and_ground_state": ["The learned potential PET-MAD, first guess at the structure, which DFT may not use (46 atoms): 48 s on 4 vCPUs (AMD EPYC).", "r²SCAN+rVV10 single point, 2 runs (46 atoms, 3×3×3 k-mesh, spin-polarised): 26 to 29 s each on 16 vCPUs (AMD EPYC).", "r²SCAN+rVV10 relaxation, 4 runs (46 atoms): from 12 s (12 k-points, 3 steps) to 58 s (3×3×3 k-mesh, 15 steps) on 16 vCPUs (AMD EPYC), summing to 2.2 min.", "r²SCAN+rVV10 single point with band energies, 3 runs (46 atoms, 3×3×3 k-mesh): from 15 s (bands at 15 k-points) to 46 s (bands at 105 k-points) on 16 vCPUs (AMD EPYC), summing to 94 s.", "Together these used 78 vCPU-minutes."]}}